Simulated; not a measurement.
{"formula": "CoAl", "space_group": "Pm-3m", "property": "dilute substitutional solute", "of": {"solute": "Ge"}, "method": {"name": "r²SCAN supercell, relaxed in a fixed cell and corrected for its strain", "program": "dft", "known_error": "In pure non-magnetic metals, plain r²SCAN missed 22 measured heats of solution by 0.13 eV on average and up to 0.5, 32 changes of volume by 0.6 Å³ and up to 3.8, with transition metals' the worst, and 18 bindings with a vacancy by 0.07 eV and up to 0.2, and all three heats at saturation were 0.3 to 0.7 eV too high; no compound was checked; no magnet was checked in this functional."}, "notes": ["One atom of Ge took the place of one of Al or Co in an antiferromagnetic supercell of 64 atoms that repeats every 9.8 Å, and the atoms were relaxed in the fixed cell. Each of two unlike sites was calculated.", "The remaining notes are on the crystal's structure and ground state.", "r²SCAN can give a metal moments that are too large, or that the real one lacks, and can choose the wrong order."], "caution": "The crystal's structure or ground state is in some doubt; see the notes after the results.", "structure": {"cell": {"a": 2.834}, "sites": [["Co", "1a", 0, 0, 0], ["Al", "1b", 0.5, 0.5, 0.5]], "relaxed_in": "r²SCAN", "starting_structure": "a calculated one from the Materials Project"}, "values": {"replaces": "Al", "heat_of_solution_from_its_element_eV": -0.01, "chemical_potential_of_the_replaced_atom_for_that_heat_from_its_element_eV": -1.07, "heat_of_solution_at_saturation_eV": 0.19, "change_of_volume_Å3_per_solute_atom": 0.5}, "ground_state": {"method": "r²SCAN", "program": "dft", "energy_above_hull_meV_per_atom": 0, "magnetic_order": "antiferromagnetic"}, "notes_on_the_results": {"notes": ["Its heat of solution on Al is −0.01 eV, counted from Ge (space group Fd-3m). That is for the growth of the host that favours the solute most, with a chemical potential, counted from the element at 0 K, of −1.07 eV for Al, in equilibrium with elemental Co. The heat would be 2.04 eV on Co, in the growth that favours each. So those differences needn't be site preferences. The Ge prefers the site of Al to that of Co by 2.89 eV where the host is grown poorest in Al, and the site of Al to that of Co by 1.21 eV where it is poorest in Co. At saturation the heat on Al is 0.19 eV, with chemical potentials, counted from the elements at 0 K, of 0.00 eV for Ge and −0.87 eV for Al, in equilibrium with solid CoGe (structure by analogy). That heat depends on how stable solid CoGe really is, for which only a predicted structure was used. The higher the heat at saturation, the less dissolves.", "With the Ge on Al, relaxing moves the nearest atoms: 8 Co by 0.03 Å inwards; 6 Al by 0.03 Å outwards. The Ge stays on the site, and as nearest neighbours has 8 Co at 2.43 Å and 6 Al at 2.84 to 2.92 Å. By the cell's stress and the host's bulk modulus, each atom of Ge would swell the crystal by 0.5 Å³, or 5% of a mean atom's volume. The Ge has next to no moment.", "On Co the Ge would change the volume by +8.8 Å³, and has 8 Al at 2.56 Å and 6 Co at 2.77 to 2.91 Å.", "No site between the atoms was calculated. Each cell was relaxed again after the Ge had been pushed 0.3 Å off its place, so that no symmetry could hold it. That gained no more than 0.02 eV. A lower form may still have been missed. Zero-point motion and the entropy of vibrations are left out.", "The remaining notes are on the crystal's structure and ground state.", "In its magnetic order, a distortion strains the crystal by up to 1.7%, which is averaged out in the structure that is given."]}, "run_times": {"this_property": ["Choice of a supercell: 4 s on 16 vCPUs (AMD EPYC).", "r²SCAN single point, 3 runs (4 atoms, 3,072 k-points, spin-polarised): 14 to 16 s each on 4 vCPUs (AMD EPYC), summing to 46 s.", "r²SCAN single point, 2 runs (64 atoms, 192 k-points, spin-polarised): 2.3 to 2.4 min each on 16 vCPUs (AMD EPYC).", "r²SCAN relaxation in a fixed cell, 6 runs (64 atoms, 3×3×3 k-mesh, spin-polarised): from 40 s (4 steps) to 3.4 min (5 steps) on 16 vCPUs (AMD EPYC), summing to 9.3 min.", "Together these used 3.8 vCPU-hours.", "Its runs, timed or not, include those on the perfect crystal, but not any shared ones behind its elements' energies and its competing phases."]}}